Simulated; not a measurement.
{"series": "Quadrupole couplings: perfect cells of amorphous In–Ga–Zn oxide (In:Ga:Zn = 1:3:2)", "what_changes": "the cell, or the atom", "about": "These values are gathered from the members' own records, and the series may have further members that aren't given here. A pair of members is compared in the methods that have both. The methods disagree on it if two put it in opposite orders, each by more than any stated margin, and it's otherwise too close to tell if one is within that margin. Signs are counted likewise. A percentage is null where the mean size is within the margin. Agreement between methods doesn't show that they're right.", "quantities": [{"quantity": "the mean size of ¹¹⁵In's C_Q over a cell's atoms, in MHz", "methods_and_checks": ["Plane-wave PAW DFT in VASP 6.6.1, with the potentials In_d, Ga_d_GW, Zn, O and H, at 450 eV, in a periodic amorphous cell of about 72 metal atoms, made self-consistent at the one k-point (¼, ¼, ¼). Each run begins with a rough one in PBEsol, which in a charged cell gives a BRMIX warning, as it starts from neutral atoms. Every run is a single point at a structure that r²SCAN relaxed in our DFT code, in a cell that a learned potential had quenched. r²SCAN and LAK are meta-GGAs, and HSE06 is a screened hybrid. A quadrupole coupling, as NMR sees it, is C_Q = eQV_zz/h, where V_zz is the largest principal value in size of the electric field gradient at the nucleus, with the atoms at rest and no spin. η is that tensor's asymmetry, from 0 to 1, and near 1 the sign of C_Q means little. Q is 2.85783 for ²H, −25.58 for ¹⁷O, 772 for ¹¹⁵In, 107 for ⁷¹Ga and 122 for ⁶⁷Zn, in mb (Pyykkö, Mol. Phys. 116, 1328, 2018), the last good to 8%. The cores are frozen, so their polarisation is left out. Semicore r²SCAN frees the s and p shells under the metals' d shells, with their _sv_GW potentials at 520 eV. In, Ga and Zn count as bonded to O within 2.65, 2.35 and 2.5 Å, and to H within 2.45, 2.2 and 2.25, and H to O within 1.3. Against PySCF's r²SCAN with all electrons in 11 small molecules, the gradients at In, Ga and Zn were on average 10 to 12% too small with the usual potentials, and 2 to 4% with semicore ones, which free the next s and p shells. With either they were about 4% too small at O, and 3% too large at H. In four cells of amorphous InGaZnO₄, semicore potentials raised In's by 10%, Ga's by 9% and Zn's by 4%. No value here is corrected for that. In five defects' cells with the usual potentials, a cutoff of 600 eV or four k-points moved an element's in r²SCAN by under 1% on average. No larger cell was tried, and no second code has repeated a film. Against seven measured couplings of Zn, Ga and O in crystalline oxides and hydroxides, r²SCAN's median miss was 20%, which misses our bar of 15%, LAK's 20% and HSE06's 18%. r²SCAN's were 20 to 26% too small at three Ga, 43% at the one Zn, and up to 17% too large at three O. With semicore potentials, which we tried afterwards, its median miss was 18%. We found none at In or H, or in a film."], "members": [{"member": "cell 1", "r²SCAN": 251.0, "LAK": 248.0, "HSE06": 265.0, "semicore r²SCAN": 275.0}, {"member": "cell 2", "r²SCAN": 208.0, "LAK": 206.0, "HSE06": 219.0, "semicore r²SCAN": 228.0}, {"member": "cell 3", "r²SCAN": 176.0, "LAK": 175.0, "HSE06": 186.0, "semicore r²SCAN": 194.0}, {"member": "cell 4", "r²SCAN": 201.0, "LAK": 199.0, "HSE06": 212.0, "semicore r²SCAN": 216.0}, {"member": "cell 5", "r²SCAN": 196.0, "LAK": 194.0, "HSE06": 206.0, "semicore r²SCAN": 210.0}, {"member": "cell 6", "r²SCAN": 212.0, "LAK": 210.0, "HSE06": 223.0, "semicore r²SCAN": 233.0}, {"member": "cell 7", "r²SCAN": 217.0, "LAK": 215.0, "HSE06": 229.0, "semicore r²SCAN": 236.0}, {"member": "cell 8", "r²SCAN": 206.0, "LAK": 204.0, "HSE06": 217.0, "semicore r²SCAN": 226.0}], "agreement": {"margin": 2.0, "all methods": {"on_each_member's_sign": {"agree": 8, "disagree": 0}, "on_each_pair's_order": {"agree": 27, "disagree": 0, "too_close_to_tell": 1}}, "LAK against r²SCAN": {"on_each_member's_sign": {"agree": 8, "disagree": 0}, "on_each_pair's_order": {"agree": 27, "disagree": 0, "too_close_to_tell": 1}, "mean_difference": -2.0, "mean_absolute_difference_as_percent_of_the_mean_size": 1.0, "mean_absolute_difference_in_changes_between_members_as_percent_of_their_mean_size": 2.1}, "HSE06 against r²SCAN": {"on_each_member's_sign": {"agree": 8, "disagree": 0}, "on_each_pair's_order": {"agree": 27, "disagree": 0, "too_close_to_tell": 1}, "mean_difference": 11.2, "mean_absolute_difference_as_percent_of_the_mean_size": 5.4, "mean_absolute_difference_in_changes_between_members_as_percent_of_their_mean_size": 5.7}, "semicore r²SCAN against r²SCAN": {"on_each_member's_sign": {"agree": 8, "disagree": 0}, "on_each_pair's_order": {"agree": 27, "disagree": 0, "too_close_to_tell": 1}, "mean_difference": 18.9, "mean_absolute_difference_as_percent_of_the_mean_size": 9.1, "mean_absolute_difference_in_changes_between_members_as_percent_of_their_mean_size": 16.1}}}, {"quantity": "the mean size of ⁷¹Ga's C_Q over a cell's atoms, in MHz", "methods_and_checks": ["Plane-wave PAW DFT in VASP 6.6.1, with the potentials In_d, Ga_d_GW, Zn, O and H, at 450 eV, in a periodic amorphous cell of about 72 metal atoms, made self-consistent at the one k-point (¼, ¼, ¼). Each run begins with a rough one in PBEsol, which in a charged cell gives a BRMIX warning, as it starts from neutral atoms. Every run is a single point at a structure that r²SCAN relaxed in our DFT code, in a cell that a learned potential had quenched. r²SCAN and LAK are meta-GGAs, and HSE06 is a screened hybrid. A quadrupole coupling, as NMR sees it, is C_Q = eQV_zz/h, where V_zz is the largest principal value in size of the electric field gradient at the nucleus, with the atoms at rest and no spin. η is that tensor's asymmetry, from 0 to 1, and near 1 the sign of C_Q means little. Q is 2.85783 for ²H, −25.58 for ¹⁷O, 772 for ¹¹⁵In, 107 for ⁷¹Ga and 122 for ⁶⁷Zn, in mb (Pyykkö, Mol. Phys. 116, 1328, 2018), the last good to 8%. The cores are frozen, so their polarisation is left out. Semicore r²SCAN frees the s and p shells under the metals' d shells, with their _sv_GW potentials at 520 eV. In, Ga and Zn count as bonded to O within 2.65, 2.35 and 2.5 Å, and to H within 2.45, 2.2 and 2.25, and H to O within 1.3. Against PySCF's r²SCAN with all electrons in 11 small molecules, the gradients at In, Ga and Zn were on average 10 to 12% too small with the usual potentials, and 2 to 4% with semicore ones, which free the next s and p shells. With either they were about 4% too small at O, and 3% too large at H. In four cells of amorphous InGaZnO₄, semicore potentials raised In's by 10%, Ga's by 9% and Zn's by 4%. No value here is corrected for that. In five defects' cells with the usual potentials, a cutoff of 600 eV or four k-points moved an element's in r²SCAN by under 1% on average. No larger cell was tried, and no second code has repeated a film. Against seven measured couplings of Zn, Ga and O in crystalline oxides and hydroxides, r²SCAN's median miss was 20%, which misses our bar of 15%, LAK's 20% and HSE06's 18%. r²SCAN's were 20 to 26% too small at three Ga, 43% at the one Zn, and up to 17% too large at three O. With semicore potentials, which we tried afterwards, its median miss was 18%. We found none at In or H, or in a film."], "members": [{"member": "cell 1", "r²SCAN": 16.8, "LAK": 16.8, "HSE06": 17.4, "semicore r²SCAN": 18.4}, {"member": "cell 2", "r²SCAN": 16.1, "LAK": 16.1, "HSE06": 16.7, "semicore r²SCAN": 17.5}, {"member": "cell 3", "r²SCAN": 17.9, "LAK": 18.0, "HSE06": 18.7, "semicore r²SCAN": 19.6}, {"member": "cell 4", "r²SCAN": 16.2, "LAK": 16.2, "HSE06": 16.8, "semicore r²SCAN": 17.7}, {"member": "cell 5", "r²SCAN": 14.8, "LAK": 14.9, "HSE06": 15.4, "semicore r²SCAN": 16.2}, {"member": "cell 6", "r²SCAN": 16.2, "LAK": 16.2, "HSE06": 16.8, "semicore r²SCAN": 17.6}, {"member": "cell 7", "r²SCAN": 14.4, "LAK": 14.4, "HSE06": 14.9, "semicore r²SCAN": 15.6}, {"member": "cell 8", "r²SCAN": 16.1, "LAK": 16.2, "HSE06": 16.8, "semicore r²SCAN": 17.6}], "agreement": {"margin": 0.2, "all methods": {"on_each_member's_sign": {"agree": 8, "disagree": 0}, "on_each_pair's_order": {"agree": 22, "disagree": 0, "too_close_to_tell": 6}}, "LAK against r²SCAN": {"on_each_member's_sign": {"agree": 8, "disagree": 0}, "on_each_pair's_order": {"agree": 22, "disagree": 0, "too_close_to_tell": 6}, "mean_difference": 0.0375, "mean_absolute_difference_as_percent_of_the_mean_size": 0.2, "mean_absolute_difference_in_changes_between_members_as_percent_of_their_mean_size": 4.3}, "HSE06 against r²SCAN": {"on_each_member's_sign": {"agree": 8, "disagree": 0}, "on_each_pair's_order": {"agree": 22, "disagree": 0, "too_close_to_tell": 6}, "mean_difference": 0.625, "mean_absolute_difference_as_percent_of_the_mean_size": 3.9, "mean_absolute_difference_in_changes_between_members_as_percent_of_their_mean_size": 7.4}, "semicore r²SCAN against r²SCAN": {"on_each_member's_sign": {"agree": 8, "disagree": 0}, "on_each_pair's_order": {"agree": 22, "disagree": 0, "too_close_to_tell": 6}, "mean_difference": 1.46, "mean_absolute_difference_as_percent_of_the_mean_size": 9.1, "mean_absolute_difference_in_changes_between_members_as_percent_of_their_mean_size": 14.0}}}, {"quantity": "the mean size of ⁶⁷Zn's C_Q over a cell's atoms, in MHz", "methods_and_checks": ["Plane-wave PAW DFT in VASP 6.6.1, with the potentials In_d, Ga_d_GW, Zn, O and H, at 450 eV, in a periodic amorphous cell of about 72 metal atoms, made self-consistent at the one k-point (¼, ¼, ¼). Each run begins with a rough one in PBEsol, which in a charged cell gives a BRMIX warning, as it starts from neutral atoms. Every run is a single point at a structure that r²SCAN relaxed in our DFT code, in a cell that a learned potential had quenched. r²SCAN and LAK are meta-GGAs, and HSE06 is a screened hybrid. A quadrupole coupling, as NMR sees it, is C_Q = eQV_zz/h, where V_zz is the largest principal value in size of the electric field gradient at the nucleus, with the atoms at rest and no spin. η is that tensor's asymmetry, from 0 to 1, and near 1 the sign of C_Q means little. Q is 2.85783 for ²H, −25.58 for ¹⁷O, 772 for ¹¹⁵In, 107 for ⁷¹Ga and 122 for ⁶⁷Zn, in mb (Pyykkö, Mol. Phys. 116, 1328, 2018), the last good to 8%. The cores are frozen, so their polarisation is left out. Semicore r²SCAN frees the s and p shells under the metals' d shells, with their _sv_GW potentials at 520 eV. In, Ga and Zn count as bonded to O within 2.65, 2.35 and 2.5 Å, and to H within 2.45, 2.2 and 2.25, and H to O within 1.3. Against PySCF's r²SCAN with all electrons in 11 small molecules, the gradients at In, Ga and Zn were on average 10 to 12% too small with the usual potentials, and 2 to 4% with semicore ones, which free the next s and p shells. With either they were about 4% too small at O, and 3% too large at H. In four cells of amorphous InGaZnO₄, semicore potentials raised In's by 10%, Ga's by 9% and Zn's by 4%. No value here is corrected for that. In five defects' cells with the usual potentials, a cutoff of 600 eV or four k-points moved an element's in r²SCAN by under 1% on average. No larger cell was tried, and no second code has repeated a film. Against seven measured couplings of Zn, Ga and O in crystalline oxides and hydroxides, r²SCAN's median miss was 20%, which misses our bar of 15%, LAK's 20% and HSE06's 18%. r²SCAN's were 20 to 26% too small at three Ga, 43% at the one Zn, and up to 17% too large at three O. With semicore potentials, which we tried afterwards, its median miss was 18%. We found none at In or H, or in a film."], "members": [{"member": "cell 1", "r²SCAN": 21.4, "LAK": 21.7, "HSE06": 21.9, "semicore r²SCAN": 22.1}, {"member": "cell 2", "r²SCAN": 22.2, "LAK": 22.6, "HSE06": 22.8, "semicore r²SCAN": 22.9}, {"member": "cell 3", "r²SCAN": 22.4, "LAK": 22.8, "HSE06": 22.8, "semicore r²SCAN": 23.1}, {"member": "cell 4", "r²SCAN": 20.0, "LAK": 20.3, "HSE06": 20.6, "semicore r²SCAN": 20.5}, {"member": "cell 5", "r²SCAN": 21.6, "LAK": 22.0, "HSE06": 22.1, "semicore r²SCAN": 22.3}, {"member": "cell 6", "r²SCAN": 22.2, "LAK": 22.6, "HSE06": 22.7, "semicore r²SCAN": 22.9}, {"member": "cell 7", "r²SCAN": 23.6, "LAK": 24.1, "HSE06": 24.1, "semicore r²SCAN": 24.4}, {"member": "cell 8", "r²SCAN": 20.5, "LAK": 20.8, "HSE06": 21.0, "semicore r²SCAN": 21.4}], "agreement": {"margin": 0.2, "all methods": {"on_each_member's_sign": {"agree": 8, "disagree": 0}, "on_each_pair's_order": {"agree": 24, "disagree": 0, "too_close_to_tell": 4}}, "LAK against r²SCAN": {"on_each_member's_sign": {"agree": 8, "disagree": 0}, "on_each_pair's_order": {"agree": 24, "disagree": 0, "too_close_to_tell": 4}, "mean_difference": 0.375, "mean_absolute_difference_as_percent_of_the_mean_size": 1.7, "mean_absolute_difference_in_changes_between_members_as_percent_of_their_mean_size": 5.8}, "HSE06 against r²SCAN": {"on_each_member's_sign": {"agree": 8, "disagree": 0}, "on_each_pair's_order": {"agree": 24, "disagree": 0, "too_close_to_tell": 4}, "mean_difference": 0.513, "mean_absolute_difference_as_percent_of_the_mean_size": 2.4, "mean_absolute_difference_in_changes_between_members_as_percent_of_their_mean_size": 5.0}, "semicore r²SCAN against r²SCAN": {"on_each_member's_sign": {"agree": 8, "disagree": 0}, "on_each_pair's_order": {"agree": 24, "disagree": 0, "too_close_to_tell": 4}, "mean_difference": 0.712, "mean_absolute_difference_as_percent_of_the_mean_size": 3.3, "mean_absolute_difference_in_changes_between_members_as_percent_of_their_mean_size": 8.8}}}, {"quantity": "the mean size of ¹⁷O's C_Q over a cell's atoms, in MHz", "methods_and_checks": ["Plane-wave PAW DFT in VASP 6.6.1, with the potentials In_d, Ga_d_GW, Zn, O and H, at 450 eV, in a periodic amorphous cell of about 72 metal atoms, made self-consistent at the one k-point (¼, ¼, ¼). Each run begins with a rough one in PBEsol, which in a charged cell gives a BRMIX warning, as it starts from neutral atoms. Every run is a single point at a structure that r²SCAN relaxed in our DFT code, in a cell that a learned potential had quenched. r²SCAN and LAK are meta-GGAs, and HSE06 is a screened hybrid. A quadrupole coupling, as NMR sees it, is C_Q = eQV_zz/h, where V_zz is the largest principal value in size of the electric field gradient at the nucleus, with the atoms at rest and no spin. η is that tensor's asymmetry, from 0 to 1, and near 1 the sign of C_Q means little. Q is 2.85783 for ²H, −25.58 for ¹⁷O, 772 for ¹¹⁵In, 107 for ⁷¹Ga and 122 for ⁶⁷Zn, in mb (Pyykkö, Mol. Phys. 116, 1328, 2018), the last good to 8%. The cores are frozen, so their polarisation is left out. Semicore r²SCAN frees the s and p shells under the metals' d shells, with their _sv_GW potentials at 520 eV. In, Ga and Zn count as bonded to O within 2.65, 2.35 and 2.5 Å, and to H within 2.45, 2.2 and 2.25, and H to O within 1.3. Against PySCF's r²SCAN with all electrons in 11 small molecules, the gradients at In, Ga and Zn were on average 10 to 12% too small with the usual potentials, and 2 to 4% with semicore ones, which free the next s and p shells. With either they were about 4% too small at O, and 3% too large at H. In four cells of amorphous InGaZnO₄, semicore potentials raised In's by 10%, Ga's by 9% and Zn's by 4%. No value here is corrected for that. In five defects' cells with the usual potentials, a cutoff of 600 eV or four k-points moved an element's in r²SCAN by under 1% on average. No larger cell was tried, and no second code has repeated a film. Against seven measured couplings of Zn, Ga and O in crystalline oxides and hydroxides, r²SCAN's median miss was 20%, which misses our bar of 15%, LAK's 20% and HSE06's 18%. r²SCAN's were 20 to 26% too small at three Ga, 43% at the one Zn, and up to 17% too large at three O. With semicore potentials, which we tried afterwards, its median miss was 18%. We found none at In or H, or in a film."], "members": [{"member": "cell 1", "r²SCAN": 4.25, "LAK": 3.99, "HSE06": 4.41, "semicore r²SCAN": 4.26}, {"member": "cell 2", "r²SCAN": 4.28, "LAK": 4.01, "HSE06": 4.43, "semicore r²SCAN": 4.28}, {"member": "cell 3", "r²SCAN": 3.9, "LAK": 3.66, "HSE06": 4.05, "semicore r²SCAN": 3.91}, {"member": "cell 4", "r²SCAN": 4.43, "LAK": 4.13, "HSE06": 4.6, "semicore r²SCAN": 4.43}, {"member": "cell 5", "r²SCAN": 4.15, "LAK": 3.88, "HSE06": 4.32, "semicore r²SCAN": 4.16}, {"member": "cell 6", "r²SCAN": 4.14, "LAK": 3.88, "HSE06": 4.3, "semicore r²SCAN": 4.15}, {"member": "cell 7", "r²SCAN": 4.27, "LAK": 3.99, "HSE06": 4.45, "semicore r²SCAN": 4.28}, {"member": "cell 8", "r²SCAN": 4.11, "LAK": 3.85, "HSE06": 4.27, "semicore r²SCAN": 4.12}], "agreement": {"margin": 0.02, "all methods": {"on_each_member's_sign": {"agree": 8, "disagree": 0}, "on_each_pair's_order": {"agree": 24, "disagree": 0, "too_close_to_tell": 4}}, "LAK against r²SCAN": {"on_each_member's_sign": {"agree": 8, "disagree": 0}, "on_each_pair's_order": {"agree": 24, "disagree": 0, "too_close_to_tell": 4}, "mean_difference": -0.267, "mean_absolute_difference_as_percent_of_the_mean_size": 6.4, "mean_absolute_difference_in_changes_between_members_as_percent_of_their_mean_size": 11.1}, "HSE06 against r²SCAN": {"on_each_member's_sign": {"agree": 8, "disagree": 0}, "on_each_pair's_order": {"agree": 24, "disagree": 0, "too_close_to_tell": 4}, "mean_difference": 0.162, "mean_absolute_difference_as_percent_of_the_mean_size": 3.9, "mean_absolute_difference_in_changes_between_members_as_percent_of_their_mean_size": 6.7}, "semicore r²SCAN against r²SCAN": {"on_each_member's_sign": {"agree": 8, "disagree": 0}, "on_each_pair's_order": {"agree": 24, "disagree": 0, "too_close_to_tell": 4}, "mean_difference": 0.0075, "mean_absolute_difference_as_percent_of_the_mean_size": 0.2, "mean_absolute_difference_in_changes_between_members_as_percent_of_their_mean_size": 2.4}}}]}